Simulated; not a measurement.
{"formula": "NiInGaF6", "space_group": "P312", "property": "surface energy and band edges", "of": {"face": "(1 1 -2 2)", "termination": "F, with NiInGaF4 at 0.20 Å beneath it as cut"}, "method": {"name": "r²SCAN+U (U = 2.4 eV on Ni) on a slab, with HSE06 for the band edges that are marked so", "program": "dft", "known_error": "Magnets with a gap are untested, and on ten faces of other crystals ionisation energies were on average 0.8 eV too low in r²SCAN and 0.4 eV off in HSE06, and up to 1.7 and 1.1 too low. No slab in those tests had a U."}, "notes": ["The slab was started in the crystal's magnetic order, and no other was tried at the face.", "The band edges are the crystal's own, and leave out the face's states in the gap.", "The moments are sizes, for each element's outermost atoms, however deep those lie. Each is within a sphere whose radius is about 0.4 of its atom's shortest bond, so a change in that bond at the face changes the value by that alone.", "The cut breaks 5.6 In–F (2.75 Å), 2.8 Ga–F (1.90 Å) and 2.8 Ni–F (2.01 Å) bonds per nm², for the two new faces together.", "With a U, the d or f electrons at a face may have several states, and no other was sought.", "The slab is bare and stoichiometric. A learned potential (PET-OMat) chose its cut and starting positions, from which r²SCAN+U relaxed it, with its middle held. A reconstruction may have been missed.", "The remaining notes are on the crystal's structure and ground state.", "In our tests on five chlorides and bromides, the gap in r²SCAN with a U was up to 1.5 eV too narrow. We have tested no fluoride, whose gap may be several eV too narrow.", "r²SCAN+U can choose the wrong magnetic order, or give one to a crystal that really has none."], "caution": "The crystal's structure or ground state is in some doubt; see the notes after the results.", "structure": {"cell": {"a": 5.212, "c": 6.013}, "sites": [["Ni", "1a", 0, 0, 0], ["In", "1d", "1/3", "2/3", 0.5], ["Ga", "1e", "2/3", "1/3", 0], ["F", "6l", 0.3492, 0.0475, 0.8231]], "relaxed_in": "r²SCAN+U (U = 2.4 eV on Ni)", "starting_structure": "a calculated one from the Alexandria database", "slab": {"atoms": 81, "thickness_A": 17.7, "surface_cell": {"a": 7.96, "b": 9.03, "gamma": 90.0}}}, "values": {"surface_energy_J_per_m2": 0.39, "ionisation_energy_eV": 6.5, "electron_affinity_eV": 3.05, "ionisation_energy_hse06_eV": 6.86, "electron_affinity_hse06_eV": 2.52, "gap_at_face_eV": 2.8, "filled_surface_states_above_valence_top_eV": 0.12, "empty_surface_states_below_conduction_bottom_eV": 0.53, "tensile_surface_stress_averaged_over_directions_N_per_m": 0.1, "outer_atoms_move_out_from_slab_middle_A": {"F": 0.12}, "moment_within_spheres_of_topmost_atoms_μB": {"Ni": 1.7}, "their_moment_within_spheres_in_the_crystal_μB": {"Ni": 1.75}}, "ground_state": {"method": "r²SCAN+U", "program": "dft", "energy_above_hull_meV_per_atom": 99, "magnetic_order": "ferromagnetic", "kind_of_order_is_decided_in_this_method": false}, "notes_on_the_results": {"notes": ["The remaining notes are on the crystal's structure and ground state.", "The lowest calculated mixture of competing phases rests on the fitted energy of Ni, with which that metal's compounds are usually off by 0.1 eV for each of its atoms, and seldom by over 0.3. Alloys and other metal-rich compounds of Ni are left out in r²SCAN+U, and one of them might lower the mixture.", "The magnetic order is undecided, since the lowest states are too close to rank with confidence.", "The gap depends on the order: in r²SCAN+U and on the same k-points, another state, with opposed spins and no net moment, has a gap that is 0.16 eV wider."]}, "run_times": {"this_property": ["The learned potential PET-OMat, first guess at the structure, which DFT may not use (9 atoms): 9 s on 4 vCPUs (AMD EPYC).", "The learned potential PET-OMat, screening and relaxations of candidate slabs, 4 runs (at most 96 atoms): from 68 s (1 face) to 5.1 min (13 faces) on 16 vCPUs (AMD EPYC), summing to 9.2 min.", "r²SCAN+U relaxation in a fixed cell, 8 runs (spin-polarised, cell with vacuum): from 47 s (36 atoms, 6 k-points, 5 steps) to 2.6 min (81 atoms, 6 k-points, 8 steps) on 16 vCPUs (AMD EPYC), summing to 11 min.", "r²SCAN+U single point, 11 runs (spin-polarised, cell with vacuum): from 26 s (36 atoms, 6 k-points) to 3.6 min (126 atoms, 4 k-points) on 16 vCPUs (AMD EPYC), summing to 12 min.", "r²SCAN+U single point, 6 runs (spin-polarised): from 23 s (9 atoms, 117 k-points) to 64 s (36 atoms, 4 k-points, cell with vacuum) on 4 vCPUs (AMD EPYC), summing to 3.7 min.", "r²SCAN+U single point with band energies, 4 runs (spin-polarised, cell with vacuum): from 1.7 min (54 atoms, 12 k-points, bands at 14 k-points) to 3.3 min (81 atoms, 9 k-points, bands at 14 k-points) on 16 vCPUs, summing to 9.2 min.", "r²SCAN+U single point with band energies, 2 runs (9 atoms, bands at 1 k-point, spin-polarised): 7 s (48 k-points) and 9 s (4×4×4 k-mesh) on 4 vCPUs (AMD EPYC).", "HSE06 single point with band energies (9 atoms, 48 k-points, bands at 3 k-points, spin-polarised): 25 s on 16 vCPUs (AMD EPYC).", "HSE06 single point, 4 runs (spin-polarised, cell with vacuum): from 93 s (36 atoms, 4 k-points) to 2.6 min (54 atoms, 4 k-points) on 16 vCPUs (AMD EPYC), summing to 7.9 min.", "Together these used 14 vCPU-hours.", "These runs were for 5 cuts of its faces together."]}}